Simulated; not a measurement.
{"conductor": "Al3Hf (D022)", "space_group": "I4/mmm (139)", "shape": "a free-standing (101) film with both faces ending in Al that, as cut, lies 0.90 Å above the next layer, of Al", "atoms_in_the_bare_cut's_repeat": "Al16Hf5", "nominal_thickness_nm_at_r²SCAN's_lattice": 1.88, "series": ["The (101) films of Al3Hf (D022) with both faces ending in Al that, as cut, lies 0.90 Å above the next layer, of Al", "Conductors' bare films of about 1.8 nm in thickness"], "about": "The ballistic conductance counts the channels that are open along the current, with the atoms at rest. It's the most that this perfect periodic structure could pass, with ideal contacts, and isn't a resistivity: a real line conducts far less once it's longer than a mean free path, and roughness can scatter its surface's states most.", "method": "Plane-wave PAW DFT in VASP, in r²SCAN, PBEsol, RPBE and PBEsol+SOC, at 450 eV, with the datasets Al and Hf_pv, about 15 Å of vacuum and no dipole correction. The structure is r²SCAN's, and in PBEsol and RPBE it's scaled evenly to that method's own bulk volume, without being relaxed again. PBEsol+SOC adds spin–orbit coupling to PBEsol's converged potential, without further self-consistency. The self-consistent run, which gives the work function, has a Gaussian smearing of 0.06 eV, and k-points that span 60 Å or more. In its fixed potential we took the bands and their slopes at 120 k-points in r²SCAN. Our own script then continued each level linearly across its cell of that mesh, found the chemical potential at 300 K, and averaged the number of open channels over the electrons' energies. The bulk's values are calculated likewise, along the same direction. The nominal thickness is that of a layer that holds the conductor's atoms at the bulk's mean volume for an atom. The excess energy is at 0 K, over as much of the bulk crystal as its atoms make, with the rest as Al metal. That is a lower bound, as the conductor may form a richer compound before it can stand beside that element. 1 fΩ m² is 10⁻¹⁵ Ω m², and one quantum is 77.5 µS.", "structure_found_by": "It's a flat cut through the crystal. It keeps r²SCAN's bulk lattice along its plane, in the shortest repeat. PBEsol relaxed all its atoms, both as cut and from a shaken start with no symmetry. The shaken one ended no lower, to within 7 meV, so r²SCAN then relaxed the other. Longer repeats and other packings weren't searched, so it needn't be the lowest form, and a real film might reconstruct or break up. r²SCAN's relaxation has 0.1 eV of smearing, and k-points that span 40 Å or more. With those it also tried a start with parallel moments and one with mixed signs. No moment of 0.1 μB stayed that lowers the cell by 3 meV, so the final runs start with no spin.", "tests": "Our sums gave free electrons' exact conductance within 1% in one, two and three dimensions, but they can miscount at a node or a small gap, usually upwards, unless the mesh there is very fine. Several metals' bulk conductances are within about 1% of those that a second code, our DFT code, gave by another method, and CoSi's and CuAl2's within 3%. A finer mesh moved most tested bulks' by at most about 1%. In seven films, of Cu, Ru, Mo, NiAl, MoP, CoSi and NbAs, a cutoff of 600 eV, 5 Å more vacuum, denser k-points or a finer mesh for the bands moved r²SCAN's conductance by at most 1.1%, its excess energy by 0.4% and its work function by 0.03 eV (0.7%). ", "lab_check": "The conductance hasn't been checked against measurements. The work functions missed our check, on 24 clean faces of ten elements, in films of 1.5 nm or more, against Derry, Kern and Worth's recommended values (as arXiv:1902.07811 quotes them). On average r²SCAN's were 0.28 eV (5.9%) off, PBEsol's 0.20 eV (4.2%) and RPBE's 0.41 eV (8.7%), mostly too low, where our mark was 5%. Their changes between faces were 38 to 43% off, against a mark of 35%, though about 89% had the right sign.", "doubts": ["Some of these results are doubtful; see the notes after them."], "results": {"r²SCAN": {"ballistic_conductance_along": {"[010]": {"in_quanta_of_2e2_over_h_per_nm_of_width": 9.76, "per_area_of_the_cross_section_per_fOhm_m2": 0.402, "the_bulk's_per_fOhm_m2": 0.521, "over_the_bulk's": 0.771, "quanta_with_the_chemical_potential_shifted_by_eV": {"-0.2": 11.0, "-0.1": 10.6, "+0.1": 9.03, "+0.2": 8.68}, "conductivity_over_the_bulk's_if_all_states_had_one_lifetime": 0.647}, "[1-1-1]": {"in_quanta_of_2e2_over_h_per_nm_of_width": 9.0, "per_area_of_the_cross_section_per_fOhm_m2": 0.371, "the_bulk's_per_fOhm_m2": 0.485, "over_the_bulk's": 0.764, "quanta_with_the_chemical_potential_shifted_by_eV": {"-0.2": 10.6, "-0.1": 10.0, "+0.1": 8.27, "+0.2": 7.69}, "conductivity_over_the_bulk's_if_all_states_had_one_lifetime": 0.611}}, "density_of_states_at_the_chemical_potential_per_eV_and_atom_of_the_conductor": 0.263, "the_bulk's_density_of_states": 0.289, "work_function_eV": 4.18, "excess_energy_eV_per_atom": 0.171, "excess_energy_per_nominal_surface_J_m2": 1.51}, "PBEsol": {"lengths_scaled_by": 0.999, "ballistic_conductance_along": {"[010]": {"in_quanta_of_2e2_over_h_per_nm_of_width": 9.68, "per_area_of_the_cross_section_per_fOhm_m2": 0.399, "the_bulk's_per_fOhm_m2": 0.521, "over_the_bulk's": 0.766, "quanta_with_the_chemical_potential_shifted_by_eV": {"-0.2": 11.0, "-0.1": 10.5, "+0.1": 9.08, "+0.2": 8.67}, "conductivity_over_the_bulk's_if_all_states_had_one_lifetime": 0.644}, "[1-1-1]": {"in_quanta_of_2e2_over_h_per_nm_of_width": 8.98, "per_area_of_the_cross_section_per_fOhm_m2": 0.37, "the_bulk's_per_fOhm_m2": 0.485, "over_the_bulk's": 0.764, "quanta_with_the_chemical_potential_shifted_by_eV": {"-0.2": 10.7, "-0.1": 10.1, "+0.1": 8.24, "+0.2": 7.55}, "conductivity_over_the_bulk's_if_all_states_had_one_lifetime": 0.609}}, "density_of_states_at_the_chemical_potential_per_eV_and_atom_of_the_conductor": 0.284, "the_bulk's_density_of_states": 0.31, "work_function_eV": 4.16, "excess_energy_eV_per_atom": 0.18, "excess_energy_per_nominal_surface_J_m2": 1.6}, "RPBE": {"lengths_scaled_by": 1.0134, "ballistic_conductance_along": {"[010]": {"in_quanta_of_2e2_over_h_per_nm_of_width": 9.7, "per_area_of_the_cross_section_per_fOhm_m2": 0.394, "the_bulk's_per_fOhm_m2": 0.51, "over_the_bulk's": 0.773, "quanta_with_the_chemical_potential_shifted_by_eV": {"-0.2": 11.0, "-0.1": 10.5, "+0.1": 9.01, "+0.2": 8.58}, "conductivity_over_the_bulk's_if_all_states_had_one_lifetime": 0.64}, "[1-1-1]": {"in_quanta_of_2e2_over_h_per_nm_of_width": 9.0, "per_area_of_the_cross_section_per_fOhm_m2": 0.366, "the_bulk's_per_fOhm_m2": 0.474, "over_the_bulk's": 0.773, "quanta_with_the_chemical_potential_shifted_by_eV": {"-0.2": 10.6, "-0.1": 9.99, "+0.1": 8.16, "+0.2": 7.31}, "conductivity_over_the_bulk's_if_all_states_had_one_lifetime": 0.614}}, "density_of_states_at_the_chemical_potential_per_eV_and_atom_of_the_conductor": 0.297, "the_bulk's_density_of_states": 0.316, "work_function_eV": 4.06, "excess_energy_eV_per_atom": 0.151, "excess_energy_per_nominal_surface_J_m2": 1.31}, "PBEsol+SOC": {"lengths_scaled_by": 0.999, "ballistic_conductance_along": {"[010]": {"in_quanta_of_2e2_over_h_per_nm_of_width": 9.53, "per_area_of_the_cross_section_per_fOhm_m2": 0.393, "the_bulk's_per_fOhm_m2": 0.514, "over_the_bulk's": 0.765, "quanta_with_the_chemical_potential_shifted_by_eV": {"-0.2": 10.8, "-0.1": 10.3, "+0.1": 9.0, "+0.2": 8.54}, "conductivity_over_the_bulk's_if_all_states_had_one_lifetime": 0.646}, "[1-1-1]": {"in_quanta_of_2e2_over_h_per_nm_of_width": 8.87, "per_area_of_the_cross_section_per_fOhm_m2": 0.366, "the_bulk's_per_fOhm_m2": 0.48, "over_the_bulk's": 0.763, "quanta_with_the_chemical_potential_shifted_by_eV": {"-0.2": 10.6, "-0.1": 9.98, "+0.1": 8.13, "+0.2": 7.44}, "conductivity_over_the_bulk's_if_all_states_had_one_lifetime": 0.611}}, "density_of_states_at_the_chemical_potential_per_eV_and_atom_of_the_conductor": 0.282, "the_bulk's_density_of_states": 0.309}}, "agreement_on_the_conductance_per_area": {"[010]": {"range_across_methods_as_percent_of_their_mean": 2, "it_is": "below the bulk's in every method"}, "[1-1-1]": {"range_across_methods_as_percent_of_their_mean": 1, "it_is": "below the bulk's in every method"}}, "inside_the_film": {"about": "In r²SCAN. The shares of the conductance along [010] weigh each state by its projections on the atoms' spheres, which favour d orbitals.", "layers": 21, "spacings_of_the_top_layers_in_the_bulk_and_here_A": [[0.896, 0.809], [0.896, 0.725], [0.896, 1.056]], "percent_of_the_conductance_by_layer_from_the_top": [["Al", 3.3], ["Al", 1.4], ["Hf", 14.5], ["Al", 1.6], ["Al", 1.8], ["Al", 1.2], ["Hf", 14.1], ["Al", 1.6], ["Al", 1.6], ["Al", 1.4], ["Hf", 15.0], ["Al", 1.4], ["Al", 1.6], ["Al", 1.6], ["Hf", 14.1], ["Al", 1.2], ["Al", 1.8], ["Al", 1.6], ["Hf", 14.5], ["Al", 1.4], ["Al", 3.3]]}, "structure_in_r²SCAN": {"repeat_A": [[3.919, 0.0, 0.0], [1.9595, 4.839, 0.0]], "currents'_directions": {"[010]": [1.0, 0.0, 0.0], "[1-1-1]": [0.375, 0.927, 0.0]}, "atoms_A": [["Al", 1.959, 7.794, 7.674], ["Al", 1.959, 4.41, 8.484], ["Hf", 3.919, 6.353, 9.208], ["Al", 1.959, 8.365, 10.265], ["Al", 1.959, 5.608, 11.081], ["Al", 3.919, 7.562, 11.984], ["Hf", 3.919, 4.758, 12.87], ["Al", 1.959, 6.779, 13.777], ["Al", 3.919, 8.822, 14.668], ["Al", 3.919, 5.989, 15.555], ["Hf", 1.959, 8.013, 16.45], ["Al", 1.959, 5.197, 17.345], ["Al", 3.919, 7.204, 18.232], ["Al", 3.919, 4.408, 19.123], ["Hf", 1.959, 6.428, 20.03], ["Al", 3.919, 8.464, 20.916], ["Al", 3.919, 5.579, 21.819], ["Al", 1.959, 7.661, 22.635], ["Hf", 1.959, 4.833, 23.692], ["Al", 3.919, 6.777, 24.416], ["Al", 0.0, 3.393, 25.226]]}, "notes_on_the_results": {"doubts": ["An atom moved by 0.7 Å from the ideal cut, so this has partly rebuilt itself, and may no longer have the named faces or the crystal's packing."]}, "run_times": ["r²SCAN relaxation of a bulk crystal, in VASP, 4 runs (1 to 4 atoms): 12 to 136 s each on 16 vCPUs (AMD EPYC).", "r²SCAN bands of a bulk crystal, in VASP (4 atoms): 878 s on 32 vCPUs (AMD EPYC).", "PBEsol relaxation of a bulk crystal, in VASP, 4 runs (1 to 4 atoms): 6 to 42 s each on 16 vCPUs (AMD EPYC, Intel Xeon).", "PBEsol bands of a bulk crystal, in VASP (4 atoms): 510 s on 32 vCPUs (AMD EPYC).", "RPBE relaxation of a bulk crystal, in VASP, 4 runs (1 to 4 atoms): 6 to 39 s each on 16 vCPUs (AMD EPYC, Intel Xeon).", "RPBE bands of a bulk crystal, in VASP (4 atoms): 536 s on 32 vCPUs (AMD EPYC).", "PBEsol bands with spin–orbit coupling of a bulk crystal, in VASP (4 atoms): 1,892 s on 32 vCPUs (AMD EPYC).", "PBEsol relaxation of a film, in VASP, 2 runs (21 atoms): 453 to 856 s each on 32 vCPUs (AMD EPYC).", "r²SCAN relaxation of a film, in VASP (21 atoms): 1,663 s on 32 vCPUs (AMD EPYC).", "r²SCAN single point of a film, in VASP, 2 runs (21 atoms): 621 to 1,046 s each on 32 vCPUs (AMD EPYC).", "r²SCAN bands of a film, in VASP (21 atoms): 1,762 s on 32 vCPUs (AMD EPYC).", "r²SCAN single point of a bulk crystal, in VASP, 2 runs (1 to 4 atoms): 20 to 934 s each on 16 vCPUs (AMD EPYC).", "PBEsol bands of a film, in VASP (21 atoms): 713 s on 32 vCPUs (AMD EPYC).", "PBEsol single point of a bulk crystal, in VASP, 2 runs (1 to 4 atoms): 5 to 269 s each on 16 vCPUs (AMD EPYC).", "RPBE bands of a film, in VASP (21 atoms): 752 s on 32 vCPUs (Intel Xeon).", "RPBE single point of a bulk crystal, in VASP, 2 runs (1 to 4 atoms): 37 to 318 s each on 16 vCPUs (AMD EPYC).", "PBEsol bands with spin–orbit coupling of a film, in VASP (21 atoms): 4,433 s on 32 vCPUs (AMD EPYC)."]}